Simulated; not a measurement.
{"formula": "NiNb4Se8", "space_group": "P6_3/mmc", "property": "electric field gradients and quadrupole couplings", "method": {"name": "r²SCAN", "program": "our DFT code", "known_error": "In our tests on 74 crystals, none a known magnet or with a U, 83 quadrupole couplings lay typically 10% from the measured ones, but small ones can be far off, and in four salts with nearly degenerate d orbitals Fe's Mössbauer splittings were mostly 1.6 to 3 times too large."}, "notes": ["The gradients are for atoms at rest. Vzz is the tensor's principal value of largest size. A coupling is the size of eQVzz/h, for the isotope's tabulated quadrupole moment Q (Stone, IAEA, INDC(NDS)-0833, 2021). A site's number counts its element's sites in the structure's order.", "The gradient at Ni is less sure than the known error says. In our repeats of gradients over 0.3 × 10²¹ V/m² that passed our other checks, our DFT code's and VASP's sizes differed by over a quarter at 17 of 48 sites of Ni and 12 of 44 of Ir, against 4% of all others.", "The gradients are those of the magnetic state, whose order, uneven filling of the orbitals or slight distortion can give a site a gradient or an asymmetry that the structure's symmetry forbids. Where it makes a site's atoms differ, the largest is given. An NQR line leaves out the hyperfine field of that order, which would split it.", "The remaining notes are on the crystal's structure and ground state.", "Without a U, r²SCAN can turn an insulating sulfide or selenide with moments into a metal, as r²SCAN did GaV₄S₈ in our tests, though most such metals had no gap in HSE06 either.", "r²SCAN can give a metal moments that are too large, or that the real one lacks, and can choose the wrong order."], "caution": "Some of these results are doubtful; see the notes after them.", "structure": {"cell": {"a": 6.968, "c": 12.617}, "sites": [["Ni", "2a", 0, 0, 0], ["Nb", "2b", 0, 0, 0.25], ["Nb", "6h", 0.4906, 0.9812, 0.25], ["Se", "4f", "1/3", "2/3", 0.1128], ["Se", "12k", 0.1676, 0.3352, 0.62]], "relaxed_in": "r²SCAN", "starting_structure": "a calculated one from the Materials Project"}, "values": {"sites": {"Ni": {"Vzz_1e21_V_per_m2": -0.11, "asymmetry": 0.0, "isotope": "61Ni", "quadrupole_coupling_size_MHz": 0.425, "highest_NQR_line_MHz": 0.212}, "Nb1": {"Vzz_1e21_V_per_m2": -2.53, "asymmetry": 0.0, "Vzz_axis": "along c", "isotope": "93Nb", "quadrupole_coupling_size_MHz": 19.6, "highest_NQR_line_MHz": 3.26}, "Nb2": {"Vzz_1e21_V_per_m2": -4.7, "asymmetry": 0.62, "Vzz_axis": "along c", "isotope": "93Nb", "quadrupole_coupling_size_MHz": 36.3, "highest_NQR_line_MHz": 5.86}, "Se1": {"Vzz_1e21_V_per_m2": -3.24, "asymmetry": 0.0}, "Se2": {"Vzz_1e21_V_per_m2": 8.29, "asymmetry": 0.67}}}, "ground_state": {"method": "r²SCAN", "program": "our DFT code", "energy_above_hull_meV_per_atom": 0, "magnetic_order": "ferromagnetic"}, "notes_on_the_results": {"notes": ["By Löwdin's projections, Nb1's d orbitals hold 4.17 electrons, and dxy + dx²−y² − (dxz + dyz)/2 − dz² is +0.05, with z along the axis of Vzz; Nb2's d orbitals hold 4.19 electrons, and dxy + dx²−y² − (dxz + dyz)/2 − dz² is 0.00, with z along the axis of Vzz. These counts move charge from anions to cations, so they compare only between sites with like neighbours, and to about 0.03 electron. A positive imbalance makes Vzz more positive, but uneven p orbitals, which aren't counted, often outweigh it.", "At Ni, Se1 and Se2, a coarser mesh of k-points may change the gradient by up to a quarter, or by 0.04 × 10²¹ V/m² where it is small."]}, "run_times": {"this_property": ["Our DFT code, r²SCAN single point with electric field gradients, 2 runs (26 atoms, spin-polarised): 72 s (144 k-points) and 83 s (256 k-points) on 16 vCPUs (Intel Xeon).", "Our DFT code, r²SCAN single point (26 atoms, 192 k-points, spin-polarised): 62 s on 16 vCPUs (AMD EPYC).", "Together these used 58 vCPU-minutes."]}}